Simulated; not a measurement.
{"formula": "La2Au6Zn", "space_group": "P-3m1", "property": "Bader charges", "method": {"name": "r²SCAN, with Bader's analysis of the density", "program": "our DFT code", "known_error": "In our tests on over 100 crystals, our DFT code's and VASP's mean charges of an element differed by 0.01 e in the median, and by about 0.3 e at most, in perchlorates, where our DFT code's match a calculation with all the electrons."}, "notes": ["A Bader charge is not an oxidation state: in a salt it's usually smaller, and in an alloy it also counts how the atoms share the space.", "Our own script averages the atoms' charges, and gives any maximum of the density on a bond between two like atoms of a non-metal or metalloid to those atoms.", "Electrons between the atoms, as in an electride, count as an atom's unless the density has a maximum there.", "The values leave out spin–orbit coupling."], "values": {"mean_charges_e": {"La": 1.73, "Au": -0.66, "Zn": 0.49}, "mean_basin_volumes_Å3": {"La": 20.7, "Au": 23.5, "Zn": 12.7}}, "structure": {"cell": {"a": 6.36, "c": 5.563}, "sites": [["La", "2d", "1/3", "2/3", 0.1766], ["Au", "6i", 0.1793, 0.8207, 0.6907], ["Zn", "1a", 0, 0, 0]], "relaxed_in": "r²SCAN", "starting_structure": "a calculated one from the Alexandria database"}, "ground_state": {"method": "r²SCAN", "program": "our DFT code", "energy_above_hull_meV_per_atom": 56, "magnetic_order": "none"}, "run_times": {"this_property": ["Our DFT code, r²SCAN single point with Bader charges (9 atoms, 576 k-points): 38 s on 4 vCPUs (Intel Xeon)."]}}